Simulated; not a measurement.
{"property": "adsorption energy", "adsorbate": "C4F6", "adsorbate_name": "hexafluorobutadiene", "adsorbate_formula": "C4F6", "surface": "amorphous SiO₂ with 4.1 OH per nm²", "series": ["Adsorption of the fluorocarbons on amorphous SiO₂ with 4.1 OH per nm², changing the carbon frame", "Adsorption of C4F6 on hydroxylated amorphous oxides, changing the oxide", "Adsorption of C4F6 on hydroxylated SiO₂, changing its form and face", "Adsorption of C4F6 on the metals, nitrides and oxides that meet in selective deposition, changing the surface", "Adsorption of C4F6 on amorphous SiO₂, changing how the surface is ended"], "definition": "The energy of the slab with one adsorbate, less those of the relaxed clean slab and the free adsorbate, so that a negative one means binding. It has no zero-point, thermal or spin–orbit term.", "method": "Plane-wave PAW DFT in our DFT code, with a dipole correction and Gaussian smearing of 0.01 eV, extrapolated to none. r²SCAN+rVV10 relaxed the slabs at a cutoff of 570 eV with the Γ point. rev-vdW-DF2, RPBE-D3, HSE06-D3 and ωB97M-V are self-consistent single points on those structures, at 510 eV (570 for ωB97M-V). D3 is the dftd3 library's, with zero damping for RPBE and Becke–Johnson damping for HSE06. VASP 6.6.1 repeated the main single points at 600 eV, from two starts of the spins and with a free moment. The free adsorbate is in a box, at Γ, relaxed from a conformer that the learned potential OrbMol chose. Our DFT code's cutoffs are the middle of a smooth edge, and its single points have its search for lower electronic states. The slab's runs have no spin, and that with the adsorbate was tested for a magnetic state.", "slab": "The slab was cut from a glass that the learned potential PET-MAD-S 1.6 quenched from the melt, and that r²SCAN+rVV10 relaxed to zero stress. Its lower part is held, and the cut bonds there are capped with H or OH. That potential chose which silanols to condense, and annealed the top, and r²SCAN+rVV10 then chose among several forms. Its cell has 60 O, 29 Si and 12 H, and one adsorbate on one side, which is 0.69 per nm².", "search": "The learned potential PET-MAD with D3 and another learned potential proposed poses from 240 starts and 54 further moves. DFT took a few steps in 10 trials, and went on to relax 5. The search was for the whole molecule, and didn't look for its reactions, whose products may lie much lower. Starts were put in contact, so a barrier may lie between the gas and a structure here.", "known_errors": "Against 14 measured energies of small molecules on hydroxylated silica, r²SCAN+rVV10 failed our check. It missed them by 0.51 eV on average (95% of their mean), mostly binding too strongly, and changes between like cases by 0.30 eV (326%). The other methods' errors in the energies were 83% in rev-vdW-DF2, 78% in RPBE-D3, 101% in HSE06-D3 and 93% in ωB97M-V. All but one of those cases set a powder against the best site of a small patch of glass, which has deep hollows and strained Si. They leave out additions across a Si–O bond, by a rule made after the first results. On quartz, the one crystal, r²SCAN+rVV10's error was 5%. None of those adsorbates had F. In 76 adsorptions of molecules on silicon and, less often, its oxide and nitride, mostly weak ones, the mean differences from our values corrected to CCSD(T) were 8% (0.05 eV) for r²SCAN+rVV10, 10% for rev-vdW-DF2, 12% for ωB97M-V, 15% for RPBE-D3 and 17% for HSE06-D3. In 70 random cases, two searches that were at least as thorough as this one differed by over 0.05 eV in five (by up to 1.2 eV, or about 50%), and in a sixth only one of them found a minimum with the molecule whole. So a lower structure is missed in a few per cent or more. In 25 cases, 1.3 to 2 times the area moved the energy by 0.02 eV on average (1%), and 0.19 at most. In 27 cases on nine crystalline faces, a slab half as thick again moved it by 0.01 eV on average (1%) and 0.08 at most, but on rutile TiO₂(110) the thickness moved it by up to 0.3 eV (12%). ", "notes": ["This is one patch of 1.5 nm² of one glass, whose sites differ from each other and from other patches'. It has strained small rings, and hollows about 5 Å deep.", "The energies here count from a higher, metastable form."], "adsorption_energy_eV": {"r²SCAN+rVV10": -0.74, "rev-vdW-DF2": -0.61, "RPBE-D3": -0.52, "HSE06-D3": -0.64, "ωB97M-V": -0.73, "r²SCAN+rVV10 in VASP": -0.75}, "agreement": "The 5 functionals agree on the sign. They span 0.22 eV, or 30% of r²SCAN+rVV10's value.", "log10_of_the_desorption_rate_per_s": {"about": "Only an estimate, which takes the binding energy for the barrier. Its prefactor of 1e16 per second is assumed, and could be off by two or three powers of ten. Each 0.1 eV of error in the energy is about another, and r²SCAN+rVV10 mostly binds too strongly, so the true rate is probably higher, and may lie outside the range. A reaction may come first.", "150 °C": {"r²SCAN+rVV10": 7, "range_over_the_functionals": [7, 10]}, "300 °C": {"r²SCAN+rVV10": 9, "range_over_the_functionals": [9, 11]}}, "in_r²SCAN+rVV10": {"geometry": {"about": "A bond here is a distance within 0.4 Å of the sum of two covalent radii, or 0.3 Å with H.", "binding": "No atom of it is within bonding distance of the surface. It accepts 1 hydrogen bond.", "hydrogen_bonds_ang": [{"surface O–H···F": 1.93}], "height_of_its_lowest_F_over_the_outermost_O_ang": -2.05, "its_most_changed_bonds_free_and_adsorbed_ang": {"C–F": [[1.349, 1.37], [1.312, 1.303], [1.349, 1.358], [1.309, 1.302]]}, "largest_move_in_the_slab_but_for_H_ang": {"O": 0.06}, "shortest_distance_to_its_periodic_images_ang": 7.26}, "parts_of_the_energy_eV": {"straining_the_slab": 0.02, "straining_the_adsorbate": 0.02, "joining_the_two_in_those_shapes": -0.78}, "rVV10's_term_within_the_whole_eV": -0.45, "bader_charges_e": {"net_on_the_adsorbate's_atoms": -0.02, "at_its_closest_bonds_before_and_after": {"surface H (which had bonds to 1 O)": [0.62, 0.64], "adsorbate F (which had bonds to 1 C)": [-0.65, -0.66]}}, "dipole_of_the_free_adsorbate_debye": 1.0, "shift_of_the_vacuum_level_on_adsorption_eV": 0.01, "other_relaxed_structures": [{"binding": "No atom of it is within bonding distance of the surface, and it has no ordinary hydrogen bond.", "energy_from_the_same_zero_eV": -0.73}, {"binding": "It has become C4HF6O (with OH from the slab, bonded to the surface's Si). Within the slab 1 Si–O bond opened.", "energy_from_the_same_zero_eV": -0.44}], "structure": {"about": "In Å, from the slab's nearest atom, with z along the outward normal.", "cell_ang": [[12.048, 0.0, 0.0], [-0.184, 12.041, 0.0], [0.0, 0.0, 32.0]], "adsorbate": ["F 2.66 -3.54 0.04", "C 3.21 -2.36 0.13", "F 4.43 -2.41 0.58", "C 2.60 -1.23 -0.21", "F 1.28 -1.32 -0.59", "C 3.16 0.08 -0.21", "F 2.50 1.02 0.52", "C 4.24 0.47 -0.89", "F 4.75 1.67 -0.83", "F 4.92 -0.32 -1.69"], "nearest_atoms_of_the_slab": ["H 0.00 0.00 0.00", "O -0.69 0.67 0.02", "O 7.40 2.80 -0.42", "O 6.48 -3.89 -0.87", "O 7.39 -1.86 -2.29", "O 2.22 2.56 -2.12", "O 1.97 -0.04 -3.20", "O 3.21 -5.05 -2.54", "O -0.55 -3.69 -0.04", "O 0.41 3.12 -0.39", "O 7.54 -1.85 0.36", "H 7.31 3.73 -0.67", "O -1.07 -2.79 -2.39", "O 2.21 -2.71 -3.58", "H -0.65 -4.27 0.72", "O 4.38 2.40 -4.23", "O 5.01 -5.99 -0.87", "H 7.80 -0.92 0.25", "Si -0.59 1.96 -0.97", "O 6.66 3.37 -3.32", "Si 7.63 -2.76 -0.94", "Si 1.56 -1.32 -4.14", "Si 1.43 3.82 -1.44", "Si 3.81 -6.39 -1.85", "O -0.07 1.49 -2.46", "Si 1.43 1.50 -3.08", "O 4.22 4.63 -2.96", "Si 5.21 3.77 -3.90"]}}, "orbital_levels_from_the_vacuum_eV": {"about": "A thin slab's edges differ from a thick crystal's, and may be those of either face. An empty level within 1.2 eV of the vacuum is left out.", "r²SCAN+rVV10": {"clean_slab_over_the_whole_zone": {"highest_filled": -8.15, "lowest_empty": -1.94}, "free_adsorbate": {"highest_filled": -6.39, "lowest_empty": -1.8}, "with_the_adsorbate_on_the_mesh": {"highest_filled": -6.62, "lowest_empty": -1.99, "shares_of_those_on_the_adsorbate": [0.98, 0.76]}}, "HSE06": {"clean_slab_over_the_whole_zone": {"highest_filled": -9.09, "lowest_empty": -1.75}, "free_adsorbate": {"highest_filled": -7.12, "lowest_empty": -1.49}, "with_the_adsorbate_on_the_mesh": {"highest_filled": -7.31, "lowest_empty": -1.71, "shares_of_those_on_the_adsorbate": [0.99, 0.12]}}}, "runs_below": "They are those on the slab with its adsorbate, and any that ran out of memory. The references' had like inputs, and are left out with their warnings. The first steps were stopped after six on purpose, which our DFT code can call a failure.", "run_times": ["relaxations with a learned potential, and not DFT (111 atoms): 16 s on one shared H100.", "search for poses with the learned potential PET-MAD-S 1.6.0 and D3 (111 atoms): 2,088 s on 16 vCPUs (AMD EPYC).", "r²SCAN+rVV10 first steps from several poses in our DFT code, 3 runs (111 atoms): 477 to 904 s each on 8 vCPUs (AMD EPYC, Intel Xeon).", "r²SCAN+rVV10 relaxation in our DFT code, 5 runs (111 atoms): 107 to 206 s each on 8 vCPUs (AMD EPYC).", "r²SCAN+rVV10 single point in our DFT code, 4 runs (111 atoms): 142 to 273 s each on 8 vCPUs (AMD EPYC).", "rev-vdW-DF2 and RPBE single points in our DFT code (111 atoms): 76 s on 8 vCPUs (Intel Xeon).", "HSE06 single point in our DFT code (111 atoms): 13 s on one H200.", "ωB97M-V single point in our DFT code (111 atoms): 20 s on one H200."]}